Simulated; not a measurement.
{"formula": "KNdS2", "space_group": "R-3m", "property": "point defect", "of": {"defect": "F on S's site"}, "method": {"name": "r²SCAN+rVV10 supercell at one k-point, searched from several starting structures in PBEsol, corrected for its size, and set against HSE06's band edges", "program": "VASP 6.6.1, with our DFT code for the band edges and the permittivity, and pydefect 0.10.1 for the correction"}, "notes": ["Charges from +1 to −1 were calculated, in a supercell of 48 atoms whose images lie 11.3 Å apart. There, at one mean-value k-point, away from Γ, VASP relaxed ten defect structures with PBEsol, and then, with r²SCAN+rVV10, the best at each charge that the defect held. A relaxation stops, often at its first step in the second functional, once it is predicted to gain under 4 meV more in the first or 8 meV in the second, and that gain is counted. One that runs out of steps may have up to 50 meV left. The size correction (after Kumagai and Oba) uses a static permittivity of 7.2 to 14.5 by axis.", "The remaining notes are on the crystal's structure and ground state.", "Nd is calculated as trivalent, with its 4f electrons held in the core, so their moment and levels are left out. Its PAW file is pslibrary's, regenerated with an added f projector that was set by agreement with VASP.", "The gap in r²SCAN+rVV10 is usually too narrow, but the 4f levels that are left out, above all Pr's and Tb's, can really lie inside a wide gap, and make the real one narrower still."], "caution": "Some of these results are doubtful; see the notes after them.", "values": {"host_band_gap_eV": 3.13, "stable_charges": [1, 0], "transition_levels": [{"charges": "+1/0", "above_valence_band_eV": 3.07, "below_conduction_band_eV": 0.06, "kind": "shallow donor"}], "formation_energy_with_fermi_level_at_valence_band_top_eV": {"+1": -1.96, "0": 1.11}, "formation_energy_with_fermi_level_in_mid_gap_eV": -0.39, "growth_for_these_energies": {"favours_the_defect": "most", "chemical_potentials_from_elements_at_0_K_eV": {"F": -5.81, "S": -3.79}, "in_equilibrium_with": ["solid KF from the Materials Project", "solid NdS from the Materials Project"]}}, "structure": {"cell": {"a": 4.17, "c": 21.857}, "sites": [["K", "3a", 0, 0, 0], ["Nd", "3b", 0, 0, 0.5], ["S", "6c", 0, 0, 0.237]], "relaxed_in": "r²SCAN+rVV10", "starting_structure": "a measured one from the Crystallography Open Database"}, "ground_state": {"method": "r²SCAN+rVV10", "program": "our DFT code", "energy_above_hull_meV_per_atom": 0, "magnetic_order_without_4f_moments": "none"}, "notes_on_the_results": {"notes": ["Aligned by the mean electrostatic potential, HSE06's valence-band top lies 0.37 eV below r²SCAN+rVV10's, and its conduction-band bottom 0.22 eV above r²SCAN+rVV10's, whose gap is 2.55 eV with the supercell's settings. The 4f electrons of Nd are held in the core, so any band edge, level or trapping that they would bring is left out. Unless it is said below, a deep level stays put while those edges move, so its depth changes by that edge's shift.", "The level (+1/0) is shallow: no deeper state of its electron was found by a search that began in PBEsol, and a hydrogen-like model with a calculated band mass of 0.55 free-electron masses binds it by roughly 0.057 eV.", "At a charge of +1, it has 3 Nd at 2.55 to 2.59 Å, where S had 3 Nd at 2.86 Å and 3 K at 3.20 Å (of which 3 K are now 3.78 to 3.81 Å away), and lies 0.7 Å off the site.", "At a charge of −1 the extra electrons spread widely from each of the search's usual starting structures that settled in PBEsol, whose conduction band lies too low. So four distorted starting structures were relaxed again at a k-point where that band lies 0.34 eV higher. None gave a settled structure with those electrons localised in the gap. A DX centre isn't ruled out.", "F₂ is taken as no richer than at 1000 K and 1 bar, and all else is at 0 K. With the Fermi level less than 1.96 eV above the valence-band top its energy is below zero, so it would form until it had pushed the Fermi level back.", "Only the nearest neighbours are listed, so longer bonds may be left out. HSE06 often makes so wide a gap too narrow, by a few tenths of an eV or, in the widest, by over 2 eV, so levels may lie further from one edge or both than is given, and one just inside the true gap may be missed. The edges' error also passes into the formation energies of charged states, and of those with a shallow or localised carrier.", "The remaining notes are on the crystal's structure and ground state.", "Learned potentials relaxed some other structures of this formula and put them higher, and DFT didn't calculate them, so one may still be lower."], "on_the_method": {"known_error": "Twenty donors' levels were 0.15 eV from measured ones on average, but the seven deeper than 0.1 eV were 0.4 off and the worst 1.4; formation energies were 0.5 eV off for Schottky and Frenkel pairs, nearly all in halides, and a like calculation of neutral oxygen vacancies was 0.8 eV off."}}, "run_times": {"this_property": ["Our DFT code, r²SCAN single point, 2 runs (4 atoms): 9 s (108 k-points) and 13 s (392 k-points) on 4 vCPUs (Intel Xeon).", "Our DFT code, r²SCAN single point with band energies, 3 runs (4 atoms): from 6 s (108 k-points, bands at 8 k-points) to 12 s (196 k-points, bands at 4 k-points) on 4 vCPUs (Intel Xeon), summing to 28 s.", "Our DFT code, HSE06 single point (4 atoms, 108 k-points): 22 s on 16 vCPUs (Intel Xeon).", "Our DFT code, r²SCAN DFPT Γ-point phonons, permittivity and Born charges with their ground state (4 atoms, 108 k-points, 144-point k-mesh for the field's response in a reduced basis, 400-point k-mesh for the sum of the electric susceptibility): 4.4 min on 4 vCPUs (Intel Xeon).", "pydefect, finite-size charge corrections, 9 runs: 2 to 3 s each on 4 vCPUs (Intel Xeon), summing to 21 s.", "Its runs, timed or not, include those on the perfect crystal, and any on an element, but not those behind its hull of competing phases."]}}